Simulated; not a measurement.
{"formula": "Ca2CrO3(PO4)", "space_group": "Cm", "property": "lattice thermal conductivity", "of": {"temperature_K": 300}, "method": {"name": "harmonic phonons by finite displacements in r²SCAN+U", "program": "Our DFT code for the forces and phonopy 4.13 for the interpolation, with our own scripts for the force constants and sums", "known_error": "In our tests of r²SCAN, 11 of 136 crystals with a measured structure had an imaginary mode, and in 7 crystals whose lowest mode was at 20i to 73i cm⁻¹, VASP's lay within 9 cm⁻¹ of it."}, "notes": ["Wavevectors q are in the reciprocal axes of the conventional cell. After ≡ comes the shortest equivalent one.", "The remaining notes are on the crystal's structure and ground state.", "r²SCAN+U can choose the wrong magnetic order, or give one to a crystal that really has none."], "caution": "Some of these results are doubtful; see the notes after them.", "values": {"conductivity_W_per_m_K": null}, "structure": {"cell": {"a": 7.051, "b": 9.156, "c": 4.79, "beta": 101.15}, "sites": [["Ca", "4b", 0, 0.1958, 0], ["Cr", "2a", 0.2874, 0, 0.5829], ["P", "2a", 0.7276, 0, 0.4124], ["O", "2a", 0.1395, 0, 0.2708], ["O", "2a", 0.5249, 0, 0.5069], ["O", "2a", 0.8782, 0, 0.6884], ["O", "4b", 0.2375, 0.3616, 0.2355], ["O", "4b", 0.2663, 0.148, 0.7811]], "relaxed_in": "r²SCAN+U (U = 1 eV on Cr)", "starting_structure": "a calculated one from the Open Quantum Materials Database"}, "ground_state": {"method": "r²SCAN+U", "program": "our DFT code", "energy_above_hull_meV_per_atom": 98, "magnetic_order": "ferromagnetic", "kind_of_order_is_decided_in_this_method": false}, "notes_on_the_results": {"notes": ["No conductivity was calculated, since the Boltzmann equation needs every phonon to be real.", "There are imaginary modes at 2 of the 6 wavevectors that were calculated. The lowest calculated mode is 39i cm⁻¹ at q = (1, 0, 1/2) ≡ (0, 1, 1/2). It has 78% of its kinetic energy on O and 18% on Ca. O moves furthest. So the crystal would distort at 0 K, unless zero-point motion prevents it. Heat can make such a structure stable, which harmonic phonons can't show.", "The remaining notes are on the crystal's structure and ground state.", "The magnetic order is undecided, since the lowest states are too close to rank with confidence.", "The gap depends on the order: in r²SCAN+U and on the same k-points, another state, with opposed spins and no net moment, has a gap that is 0.24 eV wider.", "In our tests on oxides of tetravalent or pentavalent Cr, so narrow a gap in r²SCAN with a U was typically a quarter of HSE06's. So it may be several times too narrow, though the only one that we could set against measurement was too wide."]}, "run_times": {"this_property": ["Our DFT code, r²SCAN+U single point, 162 runs (spin-polarised): from 32 s (11 atoms, 384 k-points) to 2.9 min (22 atoms, 192 k-points) on 16 vCPUs, summing to 3.7 h.", "Our DFT code, PBEsol+U single point, 5 runs (11 atoms, spin-polarised): from 7 s (36 k-points, light settings) to 28 s (288 k-points) on 4 vCPUs (Intel Xeon), summing to 67 s.", "Our DFT code, PBEsol+U search for the lowest filling of the orbitals, 2 runs (11 atoms, 16 k-points, spin-polarised, light settings): 6 to 50 s each on 4 vCPUs (Intel Xeon).", "Our DFT code, PBEsol+U relaxation (11 atoms, 128 k-points, spin-polarised, 6 steps): 21 s on 16 vCPUs (Intel Xeon).", "Our DFT code, PBEsol+U single point with band energies, 2 runs (11 atoms, 288 k-points, spin-polarised): 20 s (bands at 15 k-points) and 52 s (bands at 267 k-points) on 16 vCPUs (Intel Xeon).", "Our DFT code, PBEsol+U DFPT permittivity and Born charges with their ground state (11 atoms, 288 k-points, further k-points of its own for the field's response, spin-polarised): 1.7 min on 16 vCPUs (Intel Xeon).", "phonopy, phonon spectrum and thermal properties from given force constants (11 atoms): 5 s on 4 vCPUs (AMD EPYC).", "phonopy, phonon density of states from given force constants (11 atoms): 3 s on 4 vCPUs (AMD EPYC).", "Together these used 59 vCPU-hours."]}}